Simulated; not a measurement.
{"formula": "Ni5Cu2SiB2", "space_group": "P4/mbm", "property": "Bader charges", "method": {"name": "r²SCAN, with Bader's analysis of the density", "program": "our DFT code", "known_error": "In our tests on over 100 crystals, our DFT code's and VASP's mean charges of an element differed by 0.01 e in the median, and by about 0.3 e at most, in perchlorates, where our DFT code's match a calculation with all the electrons."}, "notes": ["Sites are numbered by element in the order of the structure's list, and are given only where an element's atoms differ by 0.05 e or more.", "A Bader charge is not an oxidation state: in a salt it's usually smaller, and in an alloy it also counts how the atoms share the space.", "Our own script averages the atoms' charges, and gives any maximum of the density on a bond between two like atoms of a non-metal or metalloid to those atoms.", "Electrons between the atoms, as in an electride, count as an atom's unless the density has a maximum there."], "values": {"mean_charges_e": {"Ni": -0.11, "Cu": 0.3, "Si": 0.38, "B": -0.22}, "charges_of_unlike_sites_e": {"Ni1": -0.01, "Ni2": -0.13}, "mean_basin_volumes_Å3": {"Ni": 10.4, "Cu": 10.6, "Si": 11.1, "B": 7.2}}, "structure": {"cell": {"a": 8.441, "c": 2.766}, "sites": [["Ni", "2c", 0, 0.5, 0.5], ["Ni", "8j", 0.0665, 0.2136, 0.5], ["Cu", "4g", 0.1782, 0.6782, 0], ["Si", "2a", 0, 0, 0], ["B", "4g", 0.3747, 0.8747, 0]], "relaxed_in": "r²SCAN", "starting_structure": "a calculated one from the Alexandria database"}, "ground_state": {"method": "r²SCAN", "program": "our DFT code", "energy_above_hull_meV_per_atom": 82, "magnetic_order": "none"}, "run_times": {"this_property": ["Our DFT code, r²SCAN single point with Bader charges (20 atoms, 450 k-points): 44 s on 16 vCPUs (Intel Xeon)."]}}